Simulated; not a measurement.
{"material": "amorphous SiO₂/largely crystalline HfO₂ with an oxide layer of 75% Sc and 25% Ge", "family": "dipole layers between amorphous silica and largely crystalline hafnia", "design": {"dopant": "Ge", "codopant": "Sc", "share": 75}, "added_cations_1e14_per_cm2": {"Ge": 1.81, "Sc": 5.44}, "method": "Learned potentials made this structure. NEP89 quenched the two films, and PET-MAD relaxed them, and then, with every mass set to 25 u, melted the middle of the stack at 5000 K, held it at 3200 K for 4.5 ps, cooled it to 1400 K in 9 ps and then to 100 K, and relaxed it. r²SCAN at 500 eV (PAW, Γ point, dipole correction) then relaxed it for up to 12 steps, towards 0.12 eV/Å. Atoms tagged 0 stayed where the potentials put them, and those tagged 2 moved as one body. The undoped stacks' and crystalline oxides' values were calculated beforehand in the DFT code, with the same PAW files. A threshold shift is the vacuum step of a blank, which is the same stack with a layer of HfO₂, less this stack's.", "check_against_measurements": "This method missed its check: for six elements, differences between mean shifts were 0.32 V off, where 0.25 was allowed and predicting no change gives 0.44. That supports a large change's direction, and not its size. The other quantities are unchecked. No measured shift was compared for Ge. Measured with Sc alone, in other stacks: −0.05 V for a whole film of its oxide, with fixed charge taken out (Adachi et al., ECS Transactions 11(4), 157, 2007).", "limits": "There is no silicon channel, gate metal or fixed charge, and the layer was put at the interface by hand. The potentials have no explicit long-range electrostatics. PET-MAD's energies favour large dipoles more than r²SCAN's do, so it probably exaggerates differences between layers. The slab's free faces can set its gap. The melt's height is fixed by an assumed volume for each oxide, which the added thickness mostly repeats.", "note": "This is one small glass. Its step scatters from glass to glass by 0.6 to 1.2 V, depending on the layer, so only the mean of many is a prediction. A state's shares are as the DFT code divides it among the atoms, and another division would give other shares.", "zero_of_the_shifts": "The blank only adds HfO₂ to HfO₂, which should shift nothing, yet its vacuum step lies 0.26 ± 0.05 V from that of the stack with no layer, for an unknown cause. So the zero of these shifts is unsure by about that much, and those from the blank were mostly more negative than the measured ones. This layer's mean shift is negative from the blank and positive from the stack with no layer, so the calculation doesn't show which way it moves a threshold.", "threshold_shift_of_all_cells_V": {"mean": -0.05, "standard_error": 0.074, "cells": 128, "mean_from_the_stack_with_no_layer": 0.215}, "r2SCAN": {"vacuum_step_hafnia_less_silica_eV": -1.755, "slab_gap_eV": 3.825, "highest_filled_state_shares": {"Si": 0.03, "O": 0.95, "Hf": 0.0, "Ge": 0.0, "Sc": 0.01}, "lowest_empty_state_shares": {"Si": 0.0, "O": 0.4, "Hf": 0.54, "Ge": 0.0, "Sc": 0.06}, "threshold_shift_V": 0.363, "largest_force_left_eV_per_angstrom": 0.084, "dopants": {"Ge": {"effective_coordination_number": 3.85, "oxygen_bond_angstrom": 1.747, "share_of_its_oxygens_on_Si": 0.12, "share_of_its_oxygens_on_Hf": 0.62}, "Sc": {"effective_coordination_number": 4.75, "oxygen_bond_angstrom": 2.066, "share_of_its_oxygens_on_Si": 0.29, "share_of_its_oxygens_on_Hf": 0.62}}, "Si_O_Si_bridges": 44, "oxygens_on_one_Si": 8, "O_O_bonds": 0}, "structure_from_the_learned_potentials": {"cell_angstrom": [10.5, 10.5, 28.0], "elements": "Si O O O O O O O O O Si Si O Si O O O O O Si O O Si Si Si O O Si O O O O O Si Si Si Si O O O Si O Si O O Si O Si O O O O O O O Si Si O O Si O Si Si O O Si O O O O O Si Hf Hf O Hf Hf O O O Hf O Hf O O O O O O O O O O O Hf Hf O O O O O O O O O O O Hf O O O Hf O Hf Hf O Hf O O Hf O Hf Hf O O Hf O O Hf O O Hf Hf O Hf O O O Hf O Hf O O Hf Ge O Sc O Sc Sc O O Sc O O O O O Sc Sc O Ge O O O", "tags": "010010000000111110100001100110100011110101010110101010110010011000011110111212122212222222211122112221121221121212111212122211122111212111121221111111111111111111111", "positions_angstrom": [[1.001, 0.464, 6.122], [0.918, 9.209, 9.848], [0.733, 9.462, 5.495], [10.414, 1.648, 5.78], [3.104, 8.734, 11.658], [9.079, 9.995, 8.459], [3.467, 5.588, 7.334], [7.79, 6.24, 5.134], [2.524, 7.428, 5.509], [0.857, 7.606, 7.447], [3.625, 1.691, 6.586], [9.263, 5.832, 5.717], [10.218, 8.471, 14.968], [4.455, 9.64, 11.657], [6.756, 1.146, 11.965], [6.618, 3.902, 11.644], [7.106, 6.527, 11.458], [1.061, 4.887, 7.684], [1.212, 10.382, 12.134], [0.24, 6.236, 8.077], [2.949, 3.075, 7.072], [9.174, 3.035, 7.814], [0.988, 7.881, 5.844], [7.79, 5.079, 11.186], [2.494, 3.863, 11.103], [4.939, 6.402, 5.186], [7.831, 2.153, 5.756], [0.681, 1.316, 11.548], [0.072, 6.302, 9.682], [4.55, 7.909, 7.266], [5.255, 2.131, 9.98], [6.599, 3.22, 7.814], [0.977, 0.293, 7.728], [2.572, 4.368, 7.946], [6.569, 2.371, 10.94], [0.095, 10.366, 9.006], [1.168, 6.331, 10.873], [7.63, 8.993, 10.313], [10.41, 6.859, 5.124], [4.622, 0.092, 12.951], [3.802, 6.824, 6.301], [7.865, 2.301, 9.985], [9.294, 2.764, 6.19], [7.97, 4.8, 9.588], [5.089, 1.95, 5.918], [7.227, 8.164, 11.646], [2.635, 3.904, 9.491], [7.906, 3.385, 8.791], [1.92, 2.39, 11.528], [3.947, 0.714, 7.819], [1.396, 6.848, 17.027], [9.305, 6.053, 7.341], [0.085, 1.115, 10.056], [6.349, 5.993, 7.296], [2.639, 6.536, 10.296], [6.027, 0.854, 13.399], [7.565, 9.588, 8.79], [6.233, 4.165, 5.359], [0.812, 7.585, 11.878], [6.339, 5.727, 5.689], [6.504, 0.295, 8.564], [5.021, 0.764, 9.065], [1.489, 8.986, 11.366], [2.498, 0.951, 5.674], [7.126, 8.416, 7.771], [6.422, 2.822, 6.227], [9.533, 4.225, 5.464], [1.25, 4.874, 11.691], [5.442, 7.066, 9.516], [3.882, 4.414, 11.704], [4.454, 10.251, 10.185], [5.906, 7.376, 8.001], [8.249, 3.151, 18.632], [10.217, 0.153, 17.322], [9.949, 1.737, 12.51], [8.413, 7.076, 22.447], [5.018, 8.185, 18.614], [1.409, 8.331, 20.863], [3.136, 9.556, 19.221], [1.412, 0.356, 21.058], [3.162, 9.743, 21.346], [4.912, 8.331, 20.865], [4.859, 3.01, 18.839], [10.165, 5.927, 22.871], [3.162, 3.12, 22.818], [8.412, 5.604, 21.061], [10.162, 8.366, 22.82], [4.91, 3.08, 20.861], [6.658, 3.119, 22.817], [6.661, 8.369, 22.822], [3.163, 0.68, 22.871], [4.768, 6.45, 13.292], [2.613, 7.749, 14.75], [3.897, 1.521, 16.02], [3.162, 4.491, 21.346], [10.162, 9.741, 21.349], [3.096, 4.24, 19.243], [3.219, 7.05, 18.912], [10.163, 3.118, 22.816], [6.661, 0.679, 22.876], [1.412, 3.081, 20.862], [9.668, 0.574, 15.317], [10.227, 4.236, 19.129], [3.163, 5.929, 22.874], [4.548, 9.293, 16.985], [8.411, 8.331, 20.865], [4.914, 0.355, 21.057], [3.152, 0.152, 17.451], [1.446, 9.51, 17.206], [4.911, 5.605, 21.058], [9.837, 1.799, 18.437], [6.662, 9.742, 21.351], [10.203, 6.974, 18.952], [1.414, 7.076, 22.445], [5.606, 2.903, 15.848], [6.496, 2.275, 17.611], [8.223, 9.016, 14.914], [8.411, 0.355, 21.062], [4.355, 3.901, 17.129], [4.913, 1.826, 22.445], [6.296, 4.629, 15.216], [8.412, 1.827, 22.446], [4.912, 7.076, 22.447], [6.66, 5.93, 22.871], [1.447, 1.537, 17.069], [1.444, 8.137, 18.773], [3.293, 1.706, 18.809], [10.163, 0.679, 22.872], [1.413, 1.828, 22.445], [6.922, 0.058, 14.451], [10.193, 9.552, 19.141], [1.36, 2.868, 18.74], [6.661, 4.492, 21.346], [8.524, 9.569, 17.062], [10.163, 4.492, 21.346], [6.69, 7.008, 18.416], [6.585, 4.141, 19.303], [8.962, 3.345, 14.459], [8.353, 8.232, 18.631], [1.415, 5.606, 21.055], [10.149, 5.619, 17.433], [3.158, 8.37, 22.817], [8.411, 3.08, 20.863], [2.436, 2.925, 15.702], [9.898, 1.915, 14.275], [5.67, 2.333, 13.917], [5.103, 4.532, 13.386], [6.741, 7.737, 15.296], [3.177, 5.608, 17.569], [6.927, 6.103, 16.558], [9.084, 5.0, 12.084], [8.097, 8.567, 12.915], [4.61, 7.594, 15.003], [0.26, 5.759, 15.041], [5.604, 8.502, 11.833], [3.7, 3.943, 14.661], [1.519, 4.164, 17.132], [8.455, 4.45, 17.205], [10.271, 4.531, 13.538], [4.414, 6.648, 11.138], [1.009, 2.757, 14.354], [1.018, 7.379, 15.257], [8.772, 6.973, 16.901], [6.649, 9.388, 19.242], [4.727, 6.591, 16.723]]}, "structure_after_r2SCAN": {"cell_angstrom": [10.5, 10.5, 28.0], "elements": "Si O O O O O O O O O Si Si O Si O O O O O Si O O Si Si Si O O Si O O O O O Si Si Si Si O O O Si O Si O O Si O Si O O O O O O O Si Si O O Si O Si Si O O Si O O O O O Si Hf Hf O Hf Hf O O O Hf O Hf O O O O O O O O O O O Hf Hf O O O O O O O O O O O Hf O O O Hf O Hf Hf O Hf O O Hf O Hf Hf O O Hf O O Hf O O Hf Hf O Hf O O O Hf O Hf O O Hf Ge O Sc O Sc Sc O O Sc O O O O O Sc Sc O Ge O O O", "tags": "010010000000111110100001100110100011110101010110101010110010011000011110111212122212222222211122112221121221121212111212122211122111212111121221111111111111111111111", "positions_angstrom": [[1.001, 0.464, 6.122], [0.861, 9.225, 9.851], [0.733, 9.462, 5.495], [10.414, 1.648, 5.78], [2.998, 8.777, 11.642], [9.079, 9.995, 8.459], [3.467, 5.588, 7.334], [7.79, 6.24, 5.134], [2.524, 7.428, 5.509], [0.857, 7.606, 7.447], [3.625, 1.691, 6.586], [9.263, 5.832, 5.717], [9.916, 8.731, 14.975], [4.35, 9.665, 11.61], [6.711, 1.151, 11.966], [6.577, 3.898, 11.628], [6.886, 6.499, 11.468], [1.061, 4.887, 7.684], [1.097, 10.418, 12.142], [0.24, 6.236, 8.077], [2.949, 3.075, 7.072], [9.174, 3.035, 7.814], [0.988, 7.881, 5.844], [7.664, 5.111, 11.127], [2.417, 3.884, 11.088], [4.939, 6.402, 5.186], [7.831, 2.153, 5.756], [0.601, 1.356, 11.527], [0.006, 6.322, 9.667], [4.55, 7.909, 7.266], [5.24, 2.122, 9.97], [6.599, 3.22, 7.814], [0.977, 0.293, 7.728], [2.572, 4.368, 7.946], [6.55, 2.372, 10.928], [0.081, 10.388, 8.996], [1.095, 6.367, 10.854], [7.581, 8.972, 10.317], [10.41, 6.859, 5.124], [4.471, 0.17, 12.859], [3.802, 6.824, 6.301], [7.863, 2.312, 9.995], [9.294, 2.764, 6.19], [7.876, 4.822, 9.543], [5.089, 1.95, 5.918], [7.09, 8.14, 11.622], [2.581, 3.885, 9.482], [7.906, 3.385, 8.791], [1.85, 2.418, 11.544], [3.947, 0.714, 7.819], [0.98, 7.016, 16.944], [9.305, 6.053, 7.341], [0.075, 1.155, 10.013], [6.349, 5.993, 7.296], [2.552, 6.578, 10.249], [5.888, 0.869, 13.346], [7.565, 9.588, 8.79], [6.233, 4.165, 5.359], [0.725, 7.607, 11.874], [6.339, 5.727, 5.689], [6.504, 0.295, 8.564], [5.017, 0.759, 9.053], [1.387, 9.022, 11.378], [2.498, 0.951, 5.674], [7.126, 8.416, 7.771], [6.422, 2.822, 6.227], [9.533, 4.225, 5.464], [1.192, 4.913, 11.669], [5.418, 7.098, 9.505], [3.823, 4.453, 11.622], [4.406, 10.234, 10.13], [5.906, 7.376, 8.001], [7.779, 3.325, 18.506], [9.789, 0.334, 17.152], [9.81, 1.78, 12.4], [7.925, 7.24, 22.299], [4.553, 8.289, 18.49], [0.921, 8.495, 20.715], [2.678, 9.697, 19.09], [0.924, 0.52, 20.91], [2.674, 9.907, 21.199], [4.424, 8.495, 20.717], [4.37, 3.158, 18.701], [9.677, 6.091, 22.723], [2.674, 3.284, 22.67], [7.924, 5.768, 20.913], [9.674, 8.53, 22.672], [4.422, 3.244, 20.714], [6.17, 3.283, 22.669], [6.173, 8.533, 22.674], [2.675, 0.844, 22.723], [4.471, 6.508, 13.248], [2.235, 7.805, 14.638], [3.506, 1.563, 15.894], [2.674, 4.656, 21.198], [9.674, 9.905, 21.201], [2.636, 4.394, 19.106], [2.743, 7.194, 18.83], [9.675, 3.282, 22.668], [6.173, 0.843, 22.728], [0.924, 3.245, 20.714], [9.346, 0.867, 15.234], [9.754, 4.407, 18.981], [2.675, 6.093, 22.726], [4.066, 9.358, 16.848], [7.923, 8.495, 20.717], [4.426, 0.519, 20.909], [2.71, 0.271, 17.335], [1.007, 9.664, 17.083], [4.423, 5.77, 20.91], [9.373, 1.982, 18.271], [6.174, 9.906, 21.203], [9.702, 7.145, 18.773], [0.926, 7.24, 22.297], [5.175, 2.929, 15.733], [6.04, 2.406, 17.527], [7.855, 8.91, 14.928], [7.923, 0.519, 20.914], [3.796, 3.96, 16.945], [4.425, 1.99, 22.297], [5.899, 4.679, 15.213], [7.924, 1.991, 22.298], [4.423, 7.24, 22.299], [6.172, 6.094, 22.723], [1.046, 1.701, 16.959], [0.971, 8.306, 18.647], [2.857, 1.838, 18.691], [9.675, 0.843, 22.724], [0.925, 1.992, 22.297], [6.672, -0.004, 14.41], [9.733, 9.721, 19.008], [0.865, 3.042, 18.585], [6.172, 4.656, 21.198], [8.085, 9.755, 16.936], [9.675, 4.656, 21.198], [6.273, 7.164, 18.326], [6.096, 4.325, 19.142], [8.678, 3.552, 14.19], [7.887, 8.434, 18.496], [0.927, 5.77, 20.907], [9.684, 5.803, 17.252], [2.67, 8.534, 22.669], [7.923, 3.245, 20.715], [2.13, 3.06, 15.626], [9.618, 2.117, 14.114], [5.561, 2.351, 13.869], [4.935, 4.607, 13.333], [6.264, 7.744, 15.201], [2.698, 5.76, 17.481], [6.466, 6.181, 16.509], [9.021, 5.174, 11.924], [7.927, 8.463, 12.933], [4.22, 7.692, 14.918], [-0.177, 5.97, 14.994], [5.49, 8.534, 11.821], [3.461, 3.844, 14.443], [1.061, 4.334, 16.991], [7.995, 4.645, 17.089], [10.096, 4.725, 13.442], [4.32, 6.674, 11.092], [0.707, 2.991, 14.261], [0.643, 7.564, 15.189], [8.311, 7.192, 16.66], [6.163, 9.559, 19.087], [4.298, 6.68, 16.682]]}, "run_times": ["melt and quench of 2 cells with the learned potential PET-MAD, 64 runs (165 atoms): 1,991 to 5,880 s each on 4 vCPUs (AMD EPYC, Intel Xeon).", "r²SCAN relaxation, 128 runs (165 atoms): 129 to 1,307 s each on 16 vCPUs (AMD EPYC, Intel Xeon).", "HSE06 single point, 4 runs (165 atoms): 437 to 1,139 s each on 16 vCPUs (AMD EPYC, Intel Xeon)."]}